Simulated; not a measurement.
{"formula": "Sn2TeSe2", "space_group": "Immm", "property": "Bader charges", "method": {"name": "r²SCAN+rVV10, with Bader's analysis of the density", "program": "our DFT code", "known_error": "In our tests on over 100 crystals, our DFT code's and VASP's mean charges of an element differed by 0.01 e in the median, and by about 0.3 e at most, in perchlorates, where our DFT code's match a calculation with all the electrons."}, "notes": ["A Bader charge is not an oxidation state: in a salt it's usually smaller, and in an alloy it also counts how the atoms share the space.", "Our own script averages the atoms' charges, and gives any maximum of the density on a bond between two like atoms of a non-metal or metalloid to those atoms.", "Electrons between the atoms, as in an electride, count as an atom's unless the density has a maximum there.", "The values leave out spin–orbit coupling."], "values": {"mean_charges_e": {"Sn": 1.0, "Te": -0.51, "Se": -0.74}, "mean_basin_volumes_Å3": {"Sn": 20.6, "Te": 39.6, "Se": 31.9}}, "structure": {"cell": {"a": 4.134, "b": 5.736, "c": 12.188}, "sites": [["Sn", "4i", 0, 0, 0.1773], ["Te", "2b", 0, 0.5, 0.5], ["Se", "4j", 0.5, 0, 0.3302]], "relaxed_in": "r²SCAN+rVV10", "starting_structure": "a calculated one from the Alexandria database"}, "ground_state": {"method": "r²SCAN+rVV10", "program": "our DFT code", "energy_above_hull_meV_per_atom": 79, "magnetic_order": "none"}, "run_times": {"this_property": ["Our DFT code, r²SCAN+rVV10 single point with Bader charges (5 atoms, 576 k-points): 45 s on 4 vCPUs (Intel Xeon)."]}}